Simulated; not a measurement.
{"formula": "Cd2ZnSe3", "space_group": "Imm2", "property": "lattice thermal conductivity", "of": {"temperature_K": 600}, "method": {"name": "the phonons' Boltzmann equation with three-phonon, four-phonon and isotope scattering, and wave-like tunnelling between branches, on forces from r²SCAN+rVV10", "program": "The DFT code, phono3py 4.13 and FourPhonon 1.3, with our own scripts for the force constants", "known_error": "In our tests near 300 K, some in PBEsol, crystals that were too anharmonic for this method or had imaginary modes came out at 0.3 to 4 times the measured value."}, "notes": ["Cd and Zn are ordered here on sites with like surroundings, over which a real sample may mix them at random. The conductivity is the ordered model's. Scattering by disorder is left out, so the disordered alloy's may be several times lower, above all where it mixes unlike masses.", "An element's sites are numbered in the order in which the structure lists them.", "Wavevectors q are in the reciprocal axes of the conventional cell. After ≡ comes the shortest equivalent one.", "The remaining notes are on the crystal's structure and ground state.", "The gap in r²SCAN+rVV10 is typically 20 to 30% too narrow, by our tests."], "caution": "Some of these results are doubtful; see the notes after them.", "structure": {"cell": {"a": 4.179, "b": 12.61, "c": 5.976}, "sites": [["Cd", "4d", 0, 0.3367, 0], ["Zn", "2a", 0, 0, 0.0014], ["Se", "2b", 0, 0.5, 0.7237], ["Se", "4d", 0, 0.1586, 0.7676]], "relaxed_in": "r²SCAN+rVV10", "starting_structure": "a calculated one from the Alexandria database"}, "values": {"conductivity_W_per_m_K": null}, "ground_state": {"method": "r²SCAN+rVV10", "program": "dft", "energy_above_hull_meV_per_atom": 8, "magnetic_order": "none"}, "notes_on_the_results": {"notes": ["The conductivity isn't settled, since in displacements as large as thermal motion's at 600 K the cubic forces are 32.7% of the harmonic ones, and we trust force constants of the lattice at rest only up to 30%. Its phonons' widths are on average 5.7% of their frequencies. The fitted force constants give no imaginary phonon.", "The solution itself came to 2.17 W/(m K), as a mean over directions. That and the figures below may be far off, and count as no values. In our tests, crystals that were too anharmonic mostly came out at 0.4 to 0.9 times their measured conductivities, but CuI at 4 times. The force constants were fitted to the forces in 244 randomly displaced supercells, with Born charges found by perturbation theory with r²SCAN.", "By direction, the solution came to 2.35 W/(m K) along a, 2.01 along b and 2.15 along c.", "The heat capacity is 1.56 MJ/(m³ K). In displacements as large as classical thermal motion's, the cubic forces are 33% of the harmonic ones. The strongest bonds set that figure, which says little of a loosely held atom. Over all the modes, most of which carry little heat, the phonons' widths are on average 5.7% of their frequencies, and would be 3.7% without four-phonon scattering. Four-phonon collisions make 35% of the scattering of those that carry the heat.", "Half of the heat is carried by phonons below 27 cm⁻¹, and nine tenths below 80, in a spectrum that reaches 232. Half is carried by free paths of over 52 nm, in modes that hold 0.69% of the heat capacity. Half is carried by phonons that are faster than 1.9 km/s, and half by those that live longer than 26 ps. These medians follow whichever modes still carry the heat, so more scattering can raise them.", "By frequency, in steps of 20 cm⁻¹ from zero, the shares of the heat are 30, 44, 11, 6, 4 and 3%, with 2% above 120. By branch, counted from the lowest at each wavevector, the first 6 carry 27, 30, 20, 5, 3 and 2%, and the other 12 together 13%.", "These are the 8 modes with the largest shares of the heat on this mesh of 2,210 wavevectors, each with its number of equivalent wavevectors, its frequency, speed and lifetime, and their joint share: branch 3 at q = (0, 1/5, 0), ×2, 21 cm⁻¹, 3.8 km/s, 73 ps, 2.6%; branch 3 at q = (0, 0, 1/13), ×2, 16 cm⁻¹, 3.6 km/s, 98 ps, 2.4%; branch 3 at q = (1/17, 0, 1/13), ×4, 27 cm⁻¹, 4.1 km/s, 39 ps, 2.4%; branch 3 at q = (1/17, 0, 0), ×2, 19 cm⁻¹, 3.9 km/s, 73 ps, 2.3%; branch 2 at q = (0, 0, 1/13), ×2, 9 cm⁻¹, 2.1 km/s, 260 ps, 2.0%; branch 3 at q = (1/17, 1/5, 0), ×4, 25 cm⁻¹, 3.5 km/s, 38 ps, 1.8%; branch 3 at q = (0, 1/5, 1/13), ×4, 29 cm⁻¹, 4.1 km/s, 28 ps, 1.8%; branch 3 at q = (1/17, 1/5, 1/13), ×8, 31 cm⁻¹, 3.6 km/s, 19 ps, 1.7%. The modes nearest Γ also stand for the longer waves that the mesh misses, so their shares, and those of the lowest frequencies, depend on the mesh. The four-phonon rates are sampled at random, so the lifetime and share of a mode that is scattered mostly that way can be far off.", "It would be 65% higher without four-phonon scattering, 1% higher with one isotope of each element, and 1% lower by relaxation times, which treat every collision as resisting the flow. Tunnelling between modes gives 7% of it, or 0.14 W/(m K), which is left out of the shares of the heat above. Our own correction for the longest sound waves, which phono3py's mesh samples poorly, gives 11% of the conductivity. In grains of 100 nm, whose walls scatter every phonon, it is 1.41 W/(m K), or 65% as much. Of the heat in those grains, tunnelling aside, half is carried below 34 cm⁻¹ and nine tenths below 97, and the lowest three branches carry 65%. With the bulk crystal's tunnelling, the conductivity within such a grain is 1.60 W/(m K) along a, 1.29 along b and 1.35 along c. Tunnelling isn't calculated again for the mean values without four-phonon scattering, with one isotope of each element and in grains, but is held at 0.14 W/(m K).", "By the fitted force constants, the lowest optical mode at Γ is 40 cm⁻¹, moving the atoms mostly along a, with 70% of its kinetic energy on Cd and 30% on Se (30% on Se2); and the lowest mode of the waves that double the cell, at the zone-boundary point q = (0, 0, 1) ≡ (0, 1, 0), is 29 cm⁻¹, moving the atoms mostly along a, with 47% of its kinetic energy on Cd, 41% on Se (26% on Se2 and 15% on Se1) and 12% on Zn. Under 40 cm⁻¹ the fit can be off by tens of cm⁻¹, and can hide a weak instability.", "At 600 K its phonons are strongly damped. Heat then also shifts their frequencies, which is left out, and can change the value by a third or more.", "A separate calculation of its harmonic spectrum, by frozen waves, found no imaginary mode at its own wavevectors."]}, "run_times": {"this_property": ["Drawing of randomly displaced supercells: 1 s on 4 vCPUs (AMD EPYC).", "r²SCAN+rVV10 single point, 112 runs: from 8 s (30 atoms, 2×2×2 k-mesh) to 34 s (30 atoms, 32 k-points) on 16 vCPUs, summing to 25 min.", "r²SCAN+rVV10 single point, 136 runs: from 14 s (18 atoms, 12 k-points) to 32 s (24 atoms, 12 k-points) on 4 vCPUs (AMD EPYC), summing to 53 min.", "r²SCAN DFPT permittivity and Born charges with their ground state (6 atoms, 144 k-points, 576-point k-mesh for the density and further k-points of its own for the field's response): 4.2 min on 4 vCPUs (Intel Xeon 6975P-C).", "phono3py and FourPhonon, phonon Boltzmann transport with three-phonon scattering and randomly sampled four-phonon processes, after a fit of force constants to given forces (6 atoms, 2,210 three-phonon q-points): 5.3 min on 16 vCPUs (Intel Xeon).", "Together these used 12 vCPU-hours."]}}